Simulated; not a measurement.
{"formula": "Cs2NaYSb2", "space_group": "Ibam", "property": "electric field gradients and quadrupole couplings", "method": {"name": "r²SCAN+rVV10", "program": "dft", "known_error": "In our tests on 74 crystals, 83 quadrupole couplings of various elements lay typically 10% from the measured ones, and within 25% four times in five, though small ones can be far off."}, "notes": ["The gradients are for atoms at rest. Vzz is the tensor's principal value of largest size. A coupling is the size of eQVzz/h, for the isotope's tabulated quadrupole moment Q (Stone, IAEA, INDC(NDS)-0833, 2021).", "Spin–orbit coupling is left out, which can move the gradients at and beside Sb. In our tests it moved some heavy elements' by next to nothing, and Bi's in Bi₂Se₃ by over half.", "The remaining notes are on the crystal's structure and ground state.", "The gap in r²SCAN+rVV10 is typically 20 to 30% too narrow, by our tests."], "caution": "Some of these results are doubtful; see the notes after them.", "values": {"sites": {"Cs": {"Vzz_1e21_V_per_m2": 0.72, "asymmetry": 0.65, "isotope": "133Cs", "quadrupole_coupling_size_MHz": 0.06, "highest_NQR_line_MHz": 0.012}, "Na": {"Vzz_1e21_V_per_m2": 0.66, "asymmetry": 0.96, "isotope": "23Na", "quadrupole_coupling_size_MHz": 1.66, "highest_NQR_line_MHz": 0.949}, "Y": {"Vzz_1e21_V_per_m2": -4.81, "asymmetry": 0.56}, "Sb": {"Vzz_1e21_V_per_m2": 9.99, "asymmetry": 0.24, "Vzz_axis": "at 89° to its shortest bond (to Y)", "isotope": "121Sb", "quadrupole_coupling_size_MHz": 131, "highest_NQR_line_MHz": 38.9}}}, "structure": {"cell": {"a": 7.566, "b": 17.313, "c": 7.56}, "sites": [["Cs", "8j", 0.2158, 0.1799, 0], ["Na", "4a", 0, 0, 0.25], ["Y", "4b", 0.5, 0, 0.25], ["Sb", "8j", 0.2267, 0.4059, 0]], "relaxed_in": "r²SCAN+rVV10", "starting_structure": "a guess, made by putting other elements into another crystal's structure, and relaxing or resizing it with learned potentials"}, "ground_state": {"method": "r²SCAN+rVV10", "program": "dft", "energy_above_hull_meV_per_atom": 0, "magnetic_order": "none"}, "notes_on_the_results": {"notes": ["By Löwdin's projections, Sb's p orbital along the axis of Vzz holds 1.37 electrons, and the two across it 1.39 each on average. These counts move charge from anions to cations, so they compare only between sites with like neighbours, and to about 0.03 electron. In our tests an imbalance of under 0.2 electron followed the gradient poorly.", "Where the asymmetry is near 1, Vzz's sign and axis say little."]}, "run_times": {"this_property": ["r²SCAN+rVV10 single point with electric field gradients (12 atoms, 75 k-points): 43 s on 4 vCPUs (Intel Xeon).", "r²SCAN+rVV10 single point (12 atoms, 75 k-points): 49 s on 4 vCPUs (Intel Xeon).", "Together these used 6.1 vCPU-minutes."]}}